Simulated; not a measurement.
{"formula": "Cr3Si", "space_group": "Pm-3n", "property": "a calculation that gave no result", "of": {"calculation": "quasi-harmonic phonons", "settings": {"functional": "r2SCAN", "axes": false}}, "method": {"name": "quasi-harmonic phonons, for the crystal as relaxed in r²SCAN", "program": "dft"}, "notes": ["The remaining notes are on the crystal's structure and ground state.", "r²SCAN can give a metal moments that are too large, or that the real one lacks, and can choose the wrong order."], "caution": "Some of these results are doubtful; see the notes after them.", "structure": {"cell": {"a": 4.509}, "sites": [["Cr", "6c", 0.25, 0, 0.5], ["Si", "2a", 0, 0, 0]], "relaxed_in": "r²SCAN", "starting_structure": "a measured one from the Crystallography Open Database"}, "ground_state": {"method": "r²SCAN", "program": "dft", "energy_above_hull_meV_per_atom": 0, "magnetic_order": "antiferromagnetic"}, "notes_on_the_results": {"notes": ["The expansion isn't settled, since in at least one of its runs a moment ended 0.4 μB from its value in the relaxed crystal, because either the moments are delicate or that run settled in another magnetic state.", "The remaining notes are on the crystal's structure and ground state.", "Learned potentials relaxed some other structures of this formula and put them higher, and DFT didn't calculate them, so one may still be lower.", "In its magnetic order, a distortion strains the crystal by up to 0.4%, which is averaged out in the structure that is given."]}, "run_times": {"this_calculation": ["The learned potential PET-OMat, relaxation, and quasi-harmonic phonons in supercells (8-atom unit cell): 66 s on 4 vCPUs (AMD EPYC).", "r²SCAN single point, 6 runs (8 atoms, 1,024 k-points, spin-polarised): 47 s to 2.1 min each on 4 vCPUs (AMD EPYC), summing to 9.1 min.", "r²SCAN single point (8 atoms, 1,024 k-points, spin-polarised): 23 s on 16 vCPUs (AMD EPYC).", "Together these used 47 vCPU-minutes."]}}